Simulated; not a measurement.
{"formula": "SrEuAu2Sb2", "space_group": "P-3m1", "property": "Mössbauer parameters", "of": {"nucleus": "121Sb"}, "method": {"name": "r²SCAN+rVV10", "program": "dft", "known_error": "In our tests its isomer shifts missed 16 measured ones by 0.5 mm/s on average, and its quadrupole couplings missed 83 measured ones of various elements, three of them Sb's, by 10% in the median."}, "notes": ["The parameters are for atoms at rest. Velocities are for the γ ray of 37.13 keV. The coupling is eQVzz, for the ground level's tabulated quadrupole moment Q of −543 mb (Stone, IAEA, INDC(NDS)-0833, 2021).", "The hyperfine field rests on the calculated magnetic order, leaves out its orbital and dipolar parts, and isn't given as a value. At Sb in Pd₂MnSb it was 15% too large (Phys. Rev. C 13, OSTI 7362589).", "The isomer shift is against InSb, from the density at the nucleus by a straight line that is fitted to the measured shifts of 16 sites. In our tests that line put InSb itself at +0.47 mm/s, and not at zero. How well it ranks similar crystals hasn't been tested.", "Spin–orbit coupling is left out, which can move the gradients at and beside Eu, Au and Sb. In our tests it moved some heavy elements' by next to nothing, and Bi's in Bi₂Se₃ by over half.", "The gradients are those of the magnetic state, whose order, uneven filling of the orbitals or slight distortion can give a site a gradient or an asymmetry that the structure's symmetry forbids.", "The remaining notes are on the crystal's structure and ground state.", "r²SCAN can make the volume of a compound of divalent Eu 5% too small."], "caution": "The crystal's structure or ground state is in some doubt; see the notes after the results.", "structure": {"cell": {"a": 4.687, "c": 8.514}, "sites": [["Sr", "1a", 0, 0, 0], ["Eu", "1b", 0, 0, 0.5], ["Au", "2d", "1/3", "2/3", 0.2634], ["Sb", "2d", "1/3", "2/3", 0.7461]], "relaxed_in": "r²SCAN+rVV10", "starting_structure": "a calculated one from the Open Quantum Materials Database"}, "values": {"sites": {"Sb": {"isomer_shift_mm_per_s": 1.46, "quadrupole_coupling_mm_per_s": 9.92, "Vzz_1e21_V_per_m2": -22.6, "asymmetry": 0, "Vzz_axis": "along c", "contact_hyperfine_field_T": null}}}, "ground_state": {"method": "r²SCAN+rVV10", "program": "dft", "energy_above_hull_meV_per_atom": 1, "magnetic_order": "ferromagnetic", "kind_of_order_is_decided_in_this_method": false}, "notes_on_the_results": {"notes": ["At Sb the calculation gives a contact hyperfine field of −5.6 T, counted as positive along the crystal's net spin moment.", "By Löwdin's projections, Sb's valence shell holds 1.52 s and 3.90 p electrons, of which the p orbital along the axis of Vzz holds 1.45 electrons, and the two across it 1.23 each on average. These counts move charge from anions to cations, so they compare only between sites with like neighbours, and to about 0.03 electron. In our tests such counts followed large changes of a gradient, but not always those of about 10%. In a few test crystals an s electron was worth about −19 mm/s of shift, and a p electron +1.", "The remaining notes are on the crystal's structure and ground state.", "The magnetic order is undecided, since the lowest states are too close to rank with confidence.", "r²SCAN puts europium's filled 4f states too high, which often closes a gap, and then makes its magnetic order unreliable. In that functional the crystal's electrons nearly fill whole bands, so the real one may well be a semiconductor.", "Spin–orbit coupling takes the ground state's density of states at the Fermi level from 0.11 to 0.14 per eV per atom.", "r²SCAN+rVV10 can choose the wrong magnetic order in a metal."]}, "run_times": {"this_property": ["r²SCAN+rVV10 single point with electric field gradients, 2 runs (6 atoms, spin-polarised): 54 s (1,536 k-points) and 66 s (3,000 k-points) on 16 vCPUs.", "r²SCAN+rVV10 single point (6 atoms, 648 k-points, spin-polarised): 32 s on 16 vCPUs (Intel Xeon).", "Together these used 41 vCPU-minutes."]}}